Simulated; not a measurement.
{"formula": "Mg7Sn2Bi2", "space_group": "Cmmm", "property": "band gap", "method": {"name": "HSE06, without phonons or spin–orbit coupling, but for the values that name the coupling", "program": "dft", "known_error": "In our tests on 27 semiconductors to which it gave under 1 eV, HSE06 missed the measured gap by 0.2 eV on average."}, "notes": ["HSE06's band edges were sought on its k-mesh, at points where the ground state's bands lie at or near their edges, and where its own levels pointed to a narrower gap. So a place that symmetry doesn't fix is usually taken from those bands, and is only rough.", "The change that spin–orbit coupling makes to the gap is from HSE06 made self-consistent with it.", "In our tests on 16 gaps under 4 eV, HSE06 with the coupling was 0.2 eV narrower than measured on average, and it can be 1 eV narrower in an ionic crystal.", "Coordinates of k are in the reciprocal axes of the conventional cell."], "caution": "Some of these results are doubtful; see the notes after them.", "values": {"band_gap_eV": 0.15, "gap_type": "indirect", "valence_top_at": "near k = (0, 0.19, 0)", "conduction_bottom_at": "near k = (0.06, 0, 0)", "least_direct_gap_eV": 0.18, "least_direct_gap_at": "Γ", "band_gap_with_spin_orbit_eV": 0.0}, "structure": {"cell": {"a": 9.383, "b": 9.742, "c": 6.851}, "sites": [["Mg", "2a", 0, 0, 0], ["Mg", "4l", 0, 0.5, 0.2725], ["Mg", "8m", 0.25, 0.25, 0.2442], ["Sn", "4i", 0, 0.2777, 0], ["Bi", "4h", 0.2241, 0, 0.5]], "relaxed_in": "r²SCAN", "starting_structure": "a calculated one from the Alexandria database"}, "ground_state": {"method": "r²SCAN", "program": "dft", "energy_above_hull_meV_per_atom": 63, "band_gap_eV": 0.09, "band_gap_with_spin_orbit_eV": 0.0, "magnetic_order": "none"}, "notes_on_the_results": {"notes": ["At their nearest, the two edges' k-points lie 0.13 Å⁻¹ apart.", "With the coupling, any gap is under 0.05 eV."]}, "run_times": {"this_property": ["HSE06 single point with band energies, 9 runs (11 atoms): from 13 s (3×3×3 k-mesh, bands at 4 k-points) to 24 s (48 k-points, bands at 4 k-points) on 16 vCPUs (AMD EPYC), summing to 2.9 min.", "HSE06+SOC single point with band energies (11 atoms, 32 k-points, bands at 3 k-points): 89 s on 32 vCPUs (AMD EPYC).", "Together these used 94 vCPU-minutes."]}}